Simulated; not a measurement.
{"fragment": "CH2C(CH2)NH2", "formula": "C3H6N", "face": "δ-Ni₂Si(100)", "about": "Part of a network of reactions for the thermal atomic layer deposition of Ni2Si on itself. The slab was cut from the crystal at rev-vdW-DF2's lattice (a = 5.016, b = 3.715, c = 7.040 Å), and is 6.9 Å thick, with its lowest 44% of atoms held and Ni outermost. In rev-vdW-DF2 it had the lowest surface energy, by only 1 to 3%, of 57 endings of 9 low-index faces that aren't polar, each in its smallest cell, at chemical potentials midway between those of the film's equilibria with its two neighbouring solids. In rev-vdW-DF2's tests of this slab with Cl, CO and an adatom, a finer k-mesh than the energies' moved an energy of adsorption by up to 0.007 eV (0.5%), a wider cell (where the site was the same) by 0.009 eV (0.7%), and more held layers by 0.07 eV (5.0%), where the percentages are of those energies' mean size. The film is taken to be this form of the crystal, though it may grow in another, or be amorphous.", "method": "Plane-wave PAW DFT. rev-vdW-DF2 made the structures and vibrations, from starts that learned potentials proposed, and r²SCAN+rVV10, optB88-vdW and RPBE are single points on those structures. optB88-vdW is close kin to rev-vdW-DF2, so their agreement shows little, and RPBE has no dispersion, so it binds large fragments too weakly. A star marks what is adsorbed. Each fragment is alone in its cell on a clean face, where a film that grows is crowded and rough. Energies are electronic, with no zero-point energy unless they say so. The slab is Ni48Si24, with its lowest 32 atoms held, in a cell of 1.05 nm² by 22.5 Å, with a dipole correction. Its k-mesh is 2×2 shifted for structures and 3×3 for energies, which are extrapolated from a Gaussian smearing of 0.2 eV. Each energy had a search for lower electronic states. rev-vdW-DF2's also tested for a magnet, and the other methods have spin only where it found one. Free molecules and solids were relaxed in rev-vdW-DF2 too, in cells and meshes of their own, and each method has one cutoff for them and the slab. Atoms count as bonded within 1.22 times the sum of their covalent radii plus 0.1 Å, and hollows of different stacking aren't told apart. Wavenumbers are with the slab held still, so by the reduced mass the stretch of a bond to one of its atoms is too low, by up to about half where that atom is much the lighter.", "search": "The learned potential PET-MAD relaxed 112 starts, which were made by docking it at random sites. It then tried 64 changes to the lowest. Another learned potential relaxed 144 more starts. DFT relaxed 5 of the proposed structures.", "known_errors": ["Against 9 binding energies of H, O and small molecules on Ru, Rh and Ir, derived from measurements, the mean absolute error was 0.33 eV (29% of the mean size) in rev-vdW-DF2, 0.49 (43%) in r²SCAN+rVV10, 0.33 (29%) in optB88-vdW and 0.29 (25%) in RPBE. In rev-vdW-DF2, all of them were too strong. RPBE's error is mostly that of NH₃ and two alkanes, which it binds too weakly or not at all. In rev-vdW-DF2, 7 differences between them of over 0.2 eV (0.61 on average) were 25% off, and 100% had the right sign. So rev-vdW-DF2 missed our pass mark (0.2 eV and 25%, with differences under 50% off and 85% right in sign). Trends between faces are barely tested. No measured case had a halogen, a precursor or a large ligand, or was on Mo or a compound.", "A random 75 early fragments were searched again, about three times as hard and from another seed. In rev-vdW-DF2 that found a state over 0.1 eV lower (3% of a mean formation energy) in 6 of them, by at most 0.8 eV. The larger ones among them had had about 50 to 65 starts on PET-MAD, where later ones have 112."], "formation_energy_eV": {"reaction": "3 CH4(g) + NH3(g) → CH2C(CH2)NH2* + 4.5 H2(g)", "rev-vdW-DF2": 1.87, "r²SCAN+rVV10": 2.09, "optB88-vdW": 1.9, "RPBE": 3.34, "range": "1.47 eV, 64% of their mean size (0.22 eV without RPBE)", "signs": "agree"}, "in_rev-vdW-DF2": {"bonded": "C to 1 Ni (×3); N to 1 Ni", "bonds_to_the_slab_Å": {"C1–Ni(s)": [2.02], "C4–Ni(s)": [2.1], "C5–Ni(s)": [2.07], "N8–Ni(s)": [2.07]}, "own_bonds_Å": {"C1–C4": 1.41, "C4–C5": 1.46, "C4–N8": 1.46}, "bader_charge_e": -0.17, "bader_charges_e": {"C1": -0.13, "C4": 0.2, "C5": -0.15, "N8": -1.0}, "work_function_eV": {"clean": 4.95, "with_it": 3.9}, "d_band_centre_of_the_bonded_atoms_when_clean_eV": -1.43, "largest_move_of_a_slab_atom_Å": 0.5, "wavenumbers_cm-1": "83 93 141 283 341 361 418 425 536 569 640 701 774 836 881 952 973 1019 1101 1262 1368 1408 1465 1574 2964 3026 3047 3110 3361 3439", "poses_and_their_eV_above_it_on_the_structures_mesh": [["C to 1 Ni (×3); N to 1 Ni", 0.0], ["C to 1 Ni (×2)", 0.09], ["C to 1 Si; C to 1 Ni (×2); N to 1 Ni", 0.23], ["C to 1 Ni (×2); N to 1 Ni", 0.28]], "structure_Å": "C1 0.00 0.00 2.06; H2 -0.35 -1.00 2.33; H3 -0.60 0.83 2.42; C4 1.38 0.21 1.82; C5 1.98 1.52 1.63; H6 1.44 2.32 2.15; H7 3.06 1.55 1.80; N8 2.27 -0.95 1.84; H9 3.17 -0.69 2.26; H10 1.86 -1.69 2.41; Ni(s) 0.20 0.45 0.10; Ni(s) 1.92 2.28 -0.30; Ni(s) 2.77 -1.83 0.04"}, "run_times": ["a search for a fragment's poses with the learned potential PET-MAD (82 atoms): 860 s on 16 vCPUs (Intel Xeon).", "relaxations with a learned potential, and not DFT (82 atoms): 22 s on one shared H100.", "rev-vdW-DF2 relaxation of a slab, 6 runs (72 to 82 atoms): 23 to 266 s each on 16 vCPUs (AMD EPYC, Intel Xeon).", "rev-vdW-DF2 single point on a slab, with a search for lower electronic states, 4 runs (72 to 82 atoms): 21 to 338 s each on 16 vCPUs (AMD EPYC, Intel Xeon).", "r²SCAN+rVV10 single point on a slab, with a search for lower electronic states, 2 runs (72 to 82 atoms): 89 to 100 s each on 16 vCPUs (AMD EPYC).", "optB88-vdW single point on a slab, with a search for lower electronic states, 2 runs (72 to 82 atoms): 32 to 149 s each on 16 vCPUs (AMD EPYC, Intel Xeon).", "RPBE single point on a slab, with a search for lower electronic states, 2 runs (72 to 82 atoms): 26 to 94 s each on 16 vCPUs (AMD EPYC, Intel Xeon).", "rev-vdW-DF2 force constants of an adsorbate by finite differences in the DFT code, 2 runs (82 atoms): 372 to 1,209 s each on 16 vCPUs (AMD EPYC, Intel Xeon)."]}